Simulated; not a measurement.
{"formula": "K2Pt(CN)6", "space_group": "P-31m", "property": "phonon spectrum", "method": {"name": "harmonic phonons by finite displacements in r²SCAN", "program": "The DFT code for the forces and phonopy 4.13 for the interpolation, with our own scripts for the force constants and sums", "known_error": "In our tests of r²SCAN on insulators without moments, the highest optical frequency at Γ, without any longitudinal shift, was typically 1.3% from the measured one (91 crystals) and the entropy at 298 K 1.2% (62), with nine in ten within about 6 and 4%, but one soft polar mode was 30% too low."}, "notes": ["The force constants are from frozen waves at 4 distinct wavevectors, on a superlattice that is at least 13 Å across.", "The LO–TO splitting is from Born charges and ε∞ found by perturbation theory with r²SCAN.", "The sums over the modes are given whether or not the crystal survives to each temperature, and leave out anharmonicity and thermal expansion.", "An instability between the calculated wavevectors could be missed, as could a weak one to a uniform strain.", "The Debye temperature is that of a Debye spectrum with the same mean frequency, and can lie far from the usual one, which rests on the sound waves.", "The dispersion's lines are in the reciprocal axes of the conventional cell, and run from Γ up to the wave that doubles the primitive cell. A point with * is interpolated, which is least sure for the lowest branches, and can make a real mode imaginary. At ζ = 0 the longitudinal modes have their shift for that direction.", "The values leave out spin–orbit coupling.", "The remaining notes are on the crystal's structure and ground state.", "The gap in r²SCAN is typically 20 to 30% too narrow, by our tests."], "values": {"has_imaginary_modes": false, "highest_frequency_cm-1": 2279, "optical_frequencies_at_gamma_cm-1": [37, 54, 54, 95, 95, 104, 118, 118, 123, 124, 124, 132, 147, 159, 159, 176, 176, 178, 316, 316, 322, 410, 410, 412, 435, 438, 438, 458, 458, 462, 462, 462, 477, 498, 502, 502, 2245, 2245, 2245, 2256, 2256, 2279], "frequencies_at_zone_boundary_cm-1": {"L": [24, 37, 42, 45, 51, 66, 74, 82, 93, 105, 117, 123, 133, 134, 139, 143, 159, 167, 170, 180, 188, 316, 317, 322, 410, 411, 415, 434, 438, 438, 457, 458, 460, 461, 461, 476, 499, 502, 503, 2245, 2245, 2246, 2257, 2258, 2279], "M": [33, 43, 44, 46, 64, 67, 80, 82, 93, 109, 118, 119, 121, 124, 135, 143, 159, 172, 173, 186, 188, 317, 317, 321, 410, 414, 416, 435, 437, 440, 458, 458, 460, 461, 461, 476, 498, 502, 504, 2245, 2245, 2247, 2256, 2256, 2279], "A": [44, 44, 56, 56, 60, 69, 84, 91, 91, 103, 103, 122, 123, 123, 136, 162, 170, 170, 172, 172, 172, 316, 316, 327, 412, 412, 420, 435, 438, 438, 458, 458, 460, 460, 461, 476, 500, 502, 502, 2245, 2245, 2247, 2257, 2257, 2279]}, "dispersion_cm-1": {"(ζ, 0, 0)": {"ζ = 0": [0, 0, 0, 37, 54, 54, 95, 102, 104, 118, 118, 123, 124, 124, 132, 147, 159, 159, 176, 178, 194, 316, 316, 322, 409, 412, 417, 435, 438, 438, 458, 458, 462, 462, 462, 477, 498, 502, 504, 2245, 2245, 2247, 2256, 2256, 2279], "ζ = 1/4*": [18, 28, 34, 49, 59, 60, 81, 90, 102, 114, 117, 121, 123, 127, 133, 145, 158, 164, 176, 182, 192, 316, 317, 321, 410, 414, 416, 435, 438, 439, 458, 458, 460, 461, 462, 477, 498, 502, 504, 2245, 2245, 2247, 2256, 2256, 2279], "ζ = 1/2": [33, 43, 44, 46, 64, 67, 80, 82, 93, 109, 118, 119, 121, 124, 135, 143, 159, 172, 173, 186, 188, 317, 317, 321, 410, 414, 416, 435, 437, 440, 458, 458, 460, 461, 461, 476, 498, 502, 504, 2245, 2245, 2247, 2256, 2256, 2279]}, "(ζ, ζ, 0)": {"ζ = 0": [0, 0, 0, 37, 54, 54, 95, 102, 104, 118, 118, 123, 124, 124, 132, 147, 159, 159, 176, 178, 194, 316, 316, 322, 409, 412, 417, 435, 438, 438, 458, 458, 462, 462, 462, 477, 498, 502, 504, 2245, 2245, 2247, 2256, 2256, 2279], "ζ = 1/3*": [36, 36, 49, 53, 57, 57, 87, 87, 101, 101, 111, 121, 121, 125, 125, 148, 169, 169, 173, 186, 186, 317, 317, 321, 414, 414, 414, 435, 439, 439, 458, 458, 461, 461, 461, 475, 498, 503, 503, 2245, 2246, 2246, 2256, 2256, 2279], "ζ = 1/2": [33, 43, 44, 46, 64, 67, 80, 82, 93, 109, 118, 119, 121, 124, 135, 143, 159, 172, 173, 186, 188, 317, 317, 321, 410, 414, 416, 435, 437, 440, 458, 458, 460, 461, 461, 476, 498, 502, 504, 2245, 2245, 2247, 2256, 2256, 2279]}, "(0, 0, ζ)": {"ζ = 0": [0, 0, 0, 37, 54, 54, 95, 95, 104, 118, 118, 123, 124, 124, 147, 158, 159, 159, 176, 176, 178, 316, 316, 322, 409, 409, 420, 435, 438, 438, 458, 458, 462, 462, 462, 477, 500, 502, 502, 2245, 2245, 2247, 2256, 2256, 2279], "ζ = 1/4*": [27, 27, 37, 54, 57, 57, 92, 92, 97, 111, 111, 122, 124, 124, 143, 160, 164, 164, 174, 175, 175, 316, 316, 324, 411, 411, 420, 435, 438, 438, 458, 458, 461, 461, 461, 477, 500, 502, 502, 2245, 2245, 2247, 2256, 2256, 2279], "ζ = 1/2": [44, 44, 56, 56, 60, 69, 84, 91, 91, 103, 103, 122, 123, 123, 136, 162, 170, 170, 172, 172, 172, 316, 316, 327, 412, 412, 420, 435, 438, 438, 458, 458, 460, 460, 461, 476, 500, 502, 502, 2245, 2245, 2247, 2257, 2257, 2279]}}, "density_of_states": {"bin_width_cm-1": 200, "percent_of_modes": [47, 7, 33, 0, 0, 0, 0, 0, 0, 0, 0, 13]}, "mean_frequency_cm-1": 524, "mean_frequency_by_element_cm-1": {"K": 114, "Pt": 158, "C": 738, "N": 509}, "debye_temperature_of_the_mean_frequency_K": 1006, "widest_gap_cm-1": 1741, "branch_groups": [{"branches": 21, "range_cm-1": [0, 194], "kinetic_energy_percent": {"N": 50, "K": 28, "C": 11, "Pt": 11}}, {"branches": 3, "range_cm-1": [316, 327], "kinetic_energy_percent": {"C": 69, "N": 31}}, {"branches": 3, "range_cm-1": [409, 420], "kinetic_energy_percent": {"N": 47, "C": 40, "Pt": 13}}, {"branches": 3, "range_cm-1": [434, 440], "kinetic_energy_percent": {"C": 88, "N": 12}}, {"branches": 5, "range_cm-1": [457, 462], "kinetic_energy_percent": {"C": 70, "N": 30}}, {"branches": 1, "range_cm-1": [475, 477], "kinetic_energy_percent": {"N": 58, "C": 42}}, {"branches": 3, "range_cm-1": [498, 504], "kinetic_energy_percent": {"C": 79, "Pt": 12}}, {"branches": 3, "range_cm-1": [2245, 2247], "kinetic_energy_percent": {"C": 57, "N": 43}}, {"branches": 2, "range_cm-1": [2256, 2258], "kinetic_energy_percent": {"C": 58, "N": 42}}, {"branches": 1, "range_cm-1": [2279, 2279], "kinetic_energy_percent": {"C": 59, "N": 41}}], "zero_point_energy_meV_per_atom": 97.5, "vibrational_free_energy_meV_per_atom": {"50 K": 97, "100 K": 93, "200 K": 78, "298 K": 56, "600 K": -47, "1000 K": -234}, "vibrational_entropy_J_per_K_mol_atoms": {"50 K": 4.0, "100 K": 9.5, "200 K": 18.5, "298 K": 25.3, "600 K": 39.2, "1000 K": 50.4}, "isochoric_heat_capacity_J_per_K_mol_atoms": {"50 K": 5.8, "100 K": 10.2, "200 K": 15.7, "298 K": 18.3, "600 K": 21.1, "1000 K": 22.7}, "isochoric_specific_heat_at_298_K_J_per_g_K": 0.641, "mean_on_site_force_constant_N_per_m": {"K": 35, "Pt": 652, "C": 781, "N": 646}, "rms_displacement_along_one_axis_at_298_K_Å": {"K": 0.19, "Pt": 0.152, "C": 0.182, "N": 0.227}, "rms_displacement_along_one_axis_at_0_K_Å": {"K": 0.07, "Pt": 0.041, "C": 0.072, "N": 0.091}, "rms_displacement_by_axis_at_298_K_Å": {"K": {"c": 0.209, "perpendicular to c": 0.181}, "Pt": {"c": 0.139, "perpendicular to c": 0.158}, "C": {"c": 0.178, "perpendicular to c": 0.184}, "N": {"c": 0.236, "perpendicular to c": 0.223}}}, "structure": {"cell": {"a": 7.427, "c": 6.701}, "sites": [["K", "2c", "1/3", "2/3", 0], ["Pt", "1b", 0, 0, 0.5], ["C", "6k", 0.2204, 0, 0.3256], ["N", "6k", 0.3457, 0, 0.2233]], "relaxed_in": "r²SCAN", "starting_structure": "a measured one from the Crystallography Open Database"}, "ground_state": {"method": "r²SCAN", "program": "dft", "energy_above_hull_meV_per_atom": 193, "magnetic_order": "none"}, "notes_on_the_results": {"notes": ["The optical frequencies at Γ are without the shift of the longitudinal modes, which takes none above the highest.", "The zone's boundary is listed only where a wave doubles the cell. The softest mode there has 55% of its kinetic energy on Pt, 17% on C, 14% on K and 14% on N, and moves the atoms mostly perpendicular to c."]}, "run_times": {"this_property": ["r²SCAN single point, 13 runs (15 atoms, 48 k-points): 13 to 24 s each on 4 vCPUs (AMD EPYC), summing to 4.5 min.", "r²SCAN single point, 32 runs (30 atoms, 24 k-points): 8 to 17 s each on 16 vCPUs (AMD EPYC), summing to 6.3 min.", "r²SCAN DFPT permittivity and Born charges with their ground state (15 atoms, 36 k-points, further k-points of its own for the field's response): 11 s on 16 vCPUs (AMD EPYC).", "phonopy, phonon spectrum and thermal properties from given force constants (15 atoms): 3 s on 4 vCPUs (AMD EPYC).", "phonopy, phonon density of states from given force constants (15 atoms): 2 s on 4 vCPUs (AMD EPYC).", "phonopy, phonon dispersion from given force constants (15 atoms): 2 s on 4 vCPUs (AMD EPYC).", "Together these used 2.0 vCPU-hours."]}}